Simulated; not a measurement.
{"formula": "TaV2", "space_group": "Fd-3m", "property": "a first look at the mean thermal expansion and, from orthorhombic up, each axis's", "method": {"name": "quasi-harmonic phonons in a learned potential, starting from the crystal as relaxed in r²SCAN", "program": "the learned potential PET-OMat", "settings": {"potential": "PET-OMat"}, "run_in": "PET-OMat", "by_quantity": ["bulk modulus: PET-OMat, Reuss's bound at 300 K, on a structure that the potential relaxed and DFT didn't", "Grüneisen parameter, linear thermal expansion: PET-OMat, quasi-harmonic to first order, on a structure that the potential relaxed and DFT didn't, at 300 K", "heat capacity: PET-OMat, quasi-harmonic to first order, at constant pressure, on a structure that the potential relaxed and DFT didn't, at 300 K", "mean linear thermal expansion: PET-OMat, quasi-harmonic to first order, on a structure that the potential relaxed and DFT didn't"], "in_general": "The potential, not DFT, relaxes the crystal, whose phonons are calculated with it pulled and pushed. Grüneisen's relation gives the expansion, at the volume of 0 K. A potential's phonons can change erratically with strain. Which axis expands most is often wrong. The potential gives the forces and stresses. Our own scripts relax the crystal and take its compliance and force constants by finite differences, phonopy interpolates those, and the scripts sum over the modes.", "caveats": ["This first-order formula was chosen here over the full quasi-harmonic one because it matched measured expansions better, and this crystal may have been among those compared."]}, "notes": ["Thermal expansion, quasi-harmonic to first order, in the learned potential PET-OMat, which learned PBE. The potential itself relaxed the crystal, to 15.14 Å³ per atom, and every value here is for that structure, which DFT didn't relax. The phonons are on a dense mesh, with the crystal pulled and pushed a little. It leaves out electrons, spins, defects, melting and other changes of phase, and any anharmonicity beyond the modes' shift with strain."], "values": {"mean_linear_thermal_expansion_at_300_K_by_a_learned_potential_in_10⁻⁶/K": 6.6, "mean_linear_thermal_expansion_from_300_to_1000_K_by_a_learned_potential_in_10⁻⁶/K": 6.9, "mean_Grüneisen_parameter_at_300_K_by_a_learned_potential": 1.42, "thermal_pressure_coefficient_at_300_K_by_a_learned_potential_in_MPa/K": 3.6, "Reuss_bulk_modulus_at_300_K_by_a_learned_potential_in_GPa": "180.5 (and 184.1 at 0 K without vibrations)", "heat_capacity_at_constant_pressure_at_300_K_by_a_learned_potential_in_J/(K·mol_of_atoms)": 23.4, "thermal_expansion_along_a_at_300_K_by_a_learned_potential_in_10⁻⁶/K": 6.6, "thermal_expansion_along_b_at_300_K_by_a_learned_potential_in_10⁻⁶/K": 6.6, "thermal_expansion_along_c_at_300_K_by_a_learned_potential_in_10⁻⁶/K": 6.6}, "structure": {"origin_choice": 2, "cell": {"a": 7.099}, "sites": [["Ta", "8a", 0.125, 0.125, 0.125], ["V", "16d", 0.5, 0.5, 0.5]], "relaxed_in": "r²SCAN", "starting_structure": "a measured one from the Crystallography Open Database"}, "notes_on_the_results": {"notes": ["At 300 K the mean linear coefficient is 6.6 × 10⁻⁶/K. The mean coefficient is 4.0 at 100 K, 6.0 at 200 K, 6.8 at 400 K, 6.9 at 500 K, 7.0 at 700 K, 7.0 at 1000 K and 7.1 at 1300 K, and averages 6.9 from 300 to 1000 K. The modes and the stiffness are kept as at 0 K, so a real crystal's coefficient usually rises further when hot.", "At 300 K the coefficient is the mean Grüneisen parameter, 1.42, times the heat capacity, 2.54 J/(K cm³), over three times the bulk modulus, 182.6 GPa by Reuss's bound, all at the volume that zero-point motion gives at 0 K. The first two multiply to the thermal pressure coefficient, by which the pressure rises at fixed volume: 3.60 MPa/K.", "The lowest third of the modes, at 104 cm⁻¹ on average and with 87% of their kinetic energy on Ta, have a Grüneisen parameter of 1.32, and add 2.1 × 10⁻⁶/K to the mean coefficient. For the middle third (192 cm⁻¹, 91% on V) those are 1.29 and 2.0, and for the highest (258 cm⁻¹, 96% on V) 1.66 and 2.4.", "Zero-point motion changes the static crystal's volume by +0.29%, and warming to 300 K by a further +0.40%. That takes the bulk modulus from the static crystal's 184.1 GPa to 180.5. The heat capacity at 300 K is 23.2 J/(K·mol of atoms) at constant volume, and 23.4 at constant pressure."]}, "run_times": {"this_calculation": ["The learned potential PET-OMat, relaxation (6 atoms): 8 s on 4 vCPUs (Intel Xeon).", "The learned potential PET-OMat, relaxation, and quasi-harmonic phonons in supercells (6-atom unit cell): 34 s on 4 vCPUs (Intel Xeon).", "Together these used 2.8 vCPU-minutes."]}}